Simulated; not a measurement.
{"formula": "CrPd6Cu", "space_group": "P4/mmm", "property": "Bader charges", "method": {"name": "r²SCAN, with Bader's analysis of the density", "program": "our DFT code", "known_error": "In our tests on over 100 crystals, our DFT code's and VASP's mean charges of an element differed by 0.01 e in the median, and by about 0.3 e at most, in perchlorates, where our DFT code's match a calculation with all the electrons."}, "notes": ["Sites are numbered by element in the order of the structure's list, and are given only where an element's atoms differ by 0.05 e or more.", "A Bader charge is not an oxidation state: in a salt it's usually smaller, and in an alloy it also counts how the atoms share the space.", "Our own script averages the atoms' charges, and gives any maximum of the density on a bond between two like atoms of a non-metal or metalloid to those atoms.", "Electrons between the atoms, as in an electride, count as an atom's unless the density has a maximum there.", "The remaining notes are on the crystal's structure and ground state.", "r²SCAN puts the magnetic metals Cr, Fe and Co too low in energy beside many of their compounds, so one that has been made can seem unstable, most of all where that element is among its competing phases.", "r²SCAN can give a metal moments that are too large, or that the real one lacks, and can choose the wrong order."], "structure": {"cell": {"a": 3.868, "c": 7.72}, "sites": [["Cr", "1a", 0, 0, 0], ["Pd", "1c", 0.5, 0.5, 0], ["Pd", "1d", 0.5, 0.5, 0.5], ["Pd", "4i", 0, 0.5, 0.2515], ["Cu", "1b", 0, 0, 0.5]], "relaxed_in": "r²SCAN", "starting_structure": "a calculated one from the Alexandria database"}, "values": {"mean_charges_e": {"Cr": 1.05, "Pd": -0.22, "Cu": 0.29}, "charges_of_unlike_sites_e": {"Pd1": -0.32, "Pd2": -0.12, "Pd3": -0.23}, "mean_basin_volumes_Å3": {"Cr": 10.5, "Pd": 15.6, "Cu": 11.3}}, "ground_state": {"method": "r²SCAN", "program": "our DFT code", "energy_above_hull_meV_per_atom": 5, "magnetic_order": "antiferromagnetic"}, "run_times": {"this_property": ["Our DFT code, r²SCAN single point with Bader charges (16 atoms, 392 k-points, spin-polarised): 18 s on 16 vCPUs (AMD EPYC)."]}}